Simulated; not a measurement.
{"formula": "Sr2Ca2Au", "space_group": "C2/m", "property": "Bader charges", "method": {"name": "r²SCAN, with Bader's analysis of the density", "program": "our DFT code", "known_error": "In our tests on over 100 crystals, our DFT code's and VASP's mean charges of an element differed by 0.01 e in the median, and by about 0.3 e at most, in perchlorates, where our DFT code's match a calculation with all the electrons."}, "notes": ["Sites are numbered by element in the order of the structure's list, and are given only where an element's atoms differ by 0.05 e or more.", "A Bader charge is not an oxidation state: in a salt it's usually smaller, and in an alloy it also counts how the atoms share the space.", "Our own script averages the atoms' charges, and gives any maximum of the density on a bond between two like atoms of a non-metal or metalloid to those atoms.", "Electrons between the atoms, as in an electride, count as an atom's unless the density has a maximum there.", "The values leave out spin–orbit coupling."], "structure": {"cell": {"a": 8.372, "b": 13.716, "c": 8.135, "beta": 117.69}, "sites": [["Sr", "8j", 0.0307, 0.2208, 0.7596], ["Ca", "4i", 0.2544, 0, 0.1195], ["Ca", "4i", 0.2667, 0, 0.6322], ["Au", "4g", 0, 0.3884, 0]], "relaxed_in": "r²SCAN", "starting_structure": "a calculated one from the Alexandria database"}, "values": {"mean_charges_e": {"Sr": 0.94, "Ca": 0.31, "Au": -2.5}, "charges_of_unlike_sites_e": {"Ca1": 0.28, "Ca2": 0.35}, "mean_basin_volumes_Å3": {"Sr": 33.4, "Ca": 41.6, "Au": 56.6}}, "ground_state": {"method": "r²SCAN", "program": "our DFT code", "energy_above_hull_meV_per_atom": 72, "magnetic_order": "none"}, "run_times": {"this_property": ["Our DFT code, r²SCAN single point with Bader charges (10 atoms, 6×6×6 k-mesh): 14 s on 16 vCPUs (AMD EPYC)."]}}